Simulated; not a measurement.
{"material": "amorphous SiO₂/largely crystalline HfO₂ with an oxide layer of 75% Nb and 25% Sc", "family": "dipole layers between amorphous silica and largely crystalline hafnia", "design": {"dopant": "Sc", "codopant": "Nb", "share": 75}, "added_cations_1e14_per_cm2": {"Nb": 5.44, "Sc": 1.81}, "method": "Learned potentials made this structure. NEP89 quenched the two films, and PET-MAD relaxed them, and then, with every mass set to 25 u, melted the middle of the stack at 5000 K, held it at 3200 K for 4.5 ps, cooled it to 1400 K in 9 ps and then to 100 K, and relaxed it. r²SCAN at 500 eV (PAW, Γ point, dipole correction) then relaxed it for up to 12 steps, towards 0.12 eV/Å. Atoms tagged 0 stayed where the potentials put them, and those tagged 2 moved as one body. The undoped stacks' and crystalline oxides' values were calculated beforehand in the DFT code, with the same PAW files. A threshold shift is the vacuum step of a blank, which is the same stack with a layer of HfO₂, less this stack's.", "check_against_measurements": "This method missed its check: for six elements, differences between mean shifts were 0.32 V off, where 0.25 was allowed and predicting no change gives 0.44. That supports a large change's direction, and not its size. The other quantities are unchecked. No measured shift was compared for Nb. Measured with Sc alone, in other stacks: −0.05 V for a whole film of its oxide, with fixed charge taken out (Adachi et al., ECS Transactions 11(4), 157, 2007).", "limits": "There is no silicon channel, gate metal or fixed charge, and the layer was put at the interface by hand. The potentials have no explicit long-range electrostatics. PET-MAD's energies favour large dipoles more than r²SCAN's do, so it probably exaggerates differences between layers. The slab's free faces can set its gap. The melt's height is fixed by an assumed volume for each oxide, which the added thickness mostly repeats.", "note": "This is one small glass. Its step scatters from glass to glass by 0.6 to 1.2 V, depending on the layer, so only the mean of many is a prediction. A state's shares are as the DFT code divides it among the atoms, and another division would give other shares.", "zero_of_the_shifts": "The blank only adds HfO₂ to HfO₂, which should shift nothing, yet its vacuum step lies 0.26 ± 0.05 V from that of the stack with no layer, for an unknown cause. So the zero of these shifts is unsure by about that much, and those from the blank were mostly more negative than the measured ones. This layer's mean shift is negative from the blank and positive from the stack with no layer, so the calculation doesn't show which way it moves a threshold.", "threshold_shift_of_all_cells_V": {"mean": -0.205, "standard_error": 0.066, "cells": 126, "mean_from_the_stack_with_no_layer": 0.056}, "r2SCAN": {"vacuum_step_hafnia_less_silica_eV": -1.265, "slab_gap_eV": 3.322, "highest_filled_state_shares": {"O": 0.94, "Si": 0.01, "Hf": 0.03, "Sc": 0.02, "Nb": 0.01}, "lowest_empty_state_shares": {"O": 0.33, "Si": 0.01, "Hf": 0.01, "Sc": 0.01, "Nb": 0.64}, "threshold_shift_V": -0.738, "largest_force_left_eV_per_angstrom": 0.117, "dopants": {"Nb": {"effective_coordination_number": 4.54, "oxygen_bond_angstrom": 1.923, "share_of_its_oxygens_on_Si": 0.38, "share_of_its_oxygens_on_Hf": 0.33}, "Sc": {"effective_coordination_number": 4.74, "oxygen_bond_angstrom": 2.089, "share_of_its_oxygens_on_Si": 0.2, "share_of_its_oxygens_on_Hf": 0.4}}, "Si_O_Si_bridges": 42, "oxygens_on_one_Si": 12, "O_O_bonds": 0}, "structure_from_the_learned_potentials": {"cell_angstrom": [10.5, 10.5, 30.0], "elements": "O O Si O Si Si Si O O O O Si O O O O O O O Si O Si O Si O Si Si O O Si O Si O O O O O Si O O Si O Si Si O O Si O O O O Si Si O O O Si O Si O O O O O O O O Si O Si Si O Hf O O Hf O Hf O O Hf O Hf O O O O O Hf Hf O O Hf O O O O Hf O O Hf O O O O O O O Hf Hf O O O O Hf O Hf O Hf Hf O O Hf Hf Hf O O Hf O O Hf O Hf O O O O Hf O Hf O O O O O Sc Nb O O Nb O O Nb O Nb O Nb O O O O O Nb O O O O Sc O O", "tags": "01110001101101101001010101101101101111000100010111111011000110001001110122111111122221211221121121211211112212212122222112221121222221112211212111111111111111111111111111", "positions_angstrom": [[1.367, 3.552, 9.185], [9.238, 3.957, 11.018], [7.045, 4.526, 9.629], [4.989, 4.116, 12.906], [2.68, 0.043, 7.39], [1.785, 3.06, 7.689], [7.221, 2.867, 6.074], [1.984, 10.156, 14.069], [9.023, 9.281, 11.0], [1.906, 1.447, 7.622], [6.99, 0.128, 11.776], [5.059, 8.164, 11.87], [5.672, 4.278, 8.777], [5.009, 9.362, 12.956], [6.524, 8.203, 11.136], [3.459, 10.0, 8.736], [9.572, 4.575, 13.717], [0.466, 3.497, 6.764], [2.461, 7.602, 8.716], [2.17, 1.272, 14.306], [6.526, 1.433, 5.672], [1.648, 6.284, 12.271], [8.234, 2.994, 7.426], [7.454, 9.472, 10.738], [9.153, 5.465, 6.696], [5.832, 5.419, 12.417], [10.155, 0.945, 13.023], [6.089, 9.77, 6.906], [0.532, 0.332, 11.754], [5.941, 0.198, 13.023], [8.081, 5.749, 9.014], [10.196, 10.273, 10.458], [2.899, 2.285, 13.302], [5.876, 3.805, 6.287], [5.05, 2.852, 17.012], [2.41, 5.533, 10.973], [6.474, 5.194, 10.977], [2.087, 3.934, 10.665], [10.291, 7.312, 8.009], [7.688, 7.738, 7.484], [4.943, 3.433, 7.597], [1.234, 7.499, 15.37], [8.811, 6.591, 7.817], [9.366, 3.856, 6.544], [3.839, 0.305, 6.242], [3.835, 8.44, 10.858], [5.399, 0.698, 6.639], [3.479, 3.1, 10.961], [8.985, 1.876, 12.371], [7.132, 5.923, 13.288], [4.828, 6.69, 12.45], [10.22, 4.465, 12.18], [8.757, 2.407, 10.786], [5.242, 8.067, 8.696], [7.412, 2.92, 10.019], [0.562, 1.729, 14.189], [3.756, 8.474, 9.268], [8.5, 3.417, 5.154], [6.584, 8.789, 8.074], [5.197, 1.569, 12.646], [0.092, 5.986, 11.835], [1.533, 9.385, 7.093], [3.312, 3.668, 7.387], [7.314, 9.8, 9.123], [9.675, 10.124, 13.827], [0.505, 9.265, 9.486], [5.182, 1.82, 7.829], [5.657, 6.303, 16.147], [9.487, 1.194, 9.922], [4.155, 2.79, 12.435], [1.046, 8.33, 8.272], [1.518, 7.889, 12.652], [8.419, 9.638, 23.312], [4.921, 0.574, 24.839], [6.387, 7.818, 16.165], [1.485, 0.163, 19.184], [1.399, 1.574, 20.657], [4.912, 5.432, 19.504], [6.624, 3.851, 19.128], [4.918, 6.867, 21.015], [10.134, 2.653, 20.706], [10.167, 5.506, 23.03], [1.415, 4.387, 23.316], [3.169, 0.25, 23.027], [3.168, 5.498, 23.021], [1.436, 6.261, 17.412], [10.169, 0.256, 23.019], [10.056, 6.639, 19.002], [1.448, 5.387, 19.384], [6.669, 6.974, 24.412], [1.417, 0.572, 24.84], [3.225, 6.519, 19.275], [4.897, 0.024, 19.478], [1.414, 3.014, 24.79], [9.892, 1.053, 18.976], [2.428, 3.924, 16.384], [4.914, 3.016, 24.794], [8.49, 5.345, 19.578], [3.167, 2.972, 22.834], [6.745, 6.389, 19.404], [6.585, 2.638, 20.752], [8.416, 5.826, 24.846], [3.135, 9.372, 19.196], [1.292, 1.208, 17.426], [1.361, 6.805, 20.867], [1.518, 4.099, 21.181], [10.168, 8.229, 22.833], [6.668, 8.227, 22.829], [6.707, 7.87, 20.77], [10.169, 6.976, 24.418], [4.918, 5.825, 24.835], [3.092, 3.977, 19.058], [10.169, 2.98, 22.832], [8.376, 4.075, 21.175], [3.169, 6.971, 24.408], [3.168, 8.224, 22.825], [10.17, 1.722, 24.414], [6.67, 0.255, 23.022], [6.669, 1.72, 24.417], [3.146, 2.744, 20.693], [8.364, 1.578, 20.928], [8.42, 0.573, 24.84], [1.418, 9.638, 23.311], [3.169, 1.721, 24.418], [10.237, 8.018, 20.665], [4.894, 4.089, 21.119], [8.418, 8.268, 24.785], [3.147, 7.985, 20.715], [4.918, 8.266, 24.783], [8.42, 3.014, 24.787], [4.918, 4.383, 23.315], [6.669, 5.502, 23.024], [8.419, 4.39, 23.317], [4.834, 1.534, 20.961], [5.196, 10.298, 17.245], [10.27, 4.06, 19.329], [1.42, 8.266, 24.784], [4.92, 9.637, 23.311], [6.563, 1.247, 19.19], [8.162, 0.105, 19.457], [1.42, 5.825, 24.841], [1.356, 9.385, 21.127], [6.663, 2.976, 22.836], [0.031, 9.396, 16.165], [3.102, 1.363, 15.617], [2.492, 5.788, 15.505], [3.241, 2.494, 17.137], [5.306, 5.522, 17.506], [4.87, 9.367, 21.175], [8.591, 6.027, 14.48], [8.527, 9.384, 21.048], [8.382, 4.804, 17.629], [6.571, 9.723, 16.297], [8.553, 6.865, 21.03], [7.01, 3.73, 17.116], [6.58, 9.188, 19.258], [0.639, 8.8, 14.123], [8.079, 2.361, 16.599], [3.34, 1.404, 18.932], [6.526, 0.094, 14.563], [8.128, 10.196, 17.264], [1.013, 3.515, 11.846], [0.12, 7.633, 17.155], [4.326, 6.423, 15.297], [9.216, 6.796, 16.281], [6.867, 5.234, 15.636], [0.151, 9.004, 18.768], [9.94, 0.837, 16.823], [9.413, 7.48, 13.844], [2.06, 5.515, 13.616]]}, "structure_after_r2SCAN": {"cell_angstrom": [10.5, 10.5, 30.0], "elements": "O O Si O Si Si Si O O O O Si O O O O O O O Si O Si O Si O Si Si O O Si O Si O O O O O Si O O Si O Si Si O O Si O O O O Si Si O O O Si O Si O O O O O O O O Si O Si Si O Hf O O Hf O Hf O O Hf O Hf O O O O O Hf Hf O O Hf O O O O Hf O O Hf O O O O O O O Hf Hf O O O O Hf O Hf O Hf Hf O O Hf Hf Hf O O Hf O O Hf O Hf O O O O Hf O Hf O O O O O Sc Nb O O Nb O O Nb O Nb O Nb O O O O O Nb O O O O Sc O O", "tags": "01110001101101101001010101101101101111000100010111111011000110001001110122111111122221211221121121211211112212212122222112221121222221112211212111111111111111111111111111", "positions_angstrom": [[1.367, 3.552, 9.185], [9.333, 3.924, 10.868], [7.046, 4.528, 9.63], [5.012, 4.172, 12.879], [2.68, 0.043, 7.39], [1.785, 3.06, 7.689], [7.221, 2.867, 6.074], [2.053, 10.14, 13.892], [9.033, 9.268, 11.008], [1.906, 1.447, 7.622], [7.014, 0.195, 11.686], [5.056, 8.225, 11.85], [5.672, 4.278, 8.777], [5.03, 9.437, 12.92], [6.529, 8.238, 11.14], [3.459, 10.0, 8.736], [9.588, 4.611, 13.532], [0.466, 3.497, 6.764], [2.461, 7.602, 8.716], [2.286, 1.234, 14.185], [6.526, 1.433, 5.672], [1.702, 6.298, 12.113], [8.234, 2.994, 7.426], [7.47, 9.483, 10.722], [9.153, 5.465, 6.696], [5.828, 5.492, 12.386], [10.211, 0.976, 13.012], [6.089, 9.77, 6.906], [0.543, 0.328, 11.733], [6.003, 0.248, 12.959], [8.081, 5.749, 9.014], [10.194, 10.265, 10.452], [2.937, 2.294, 13.176], [5.876, 3.805, 6.287], [5.306, 2.681, 16.755], [2.483, 5.549, 10.835], [6.487, 5.217, 10.964], [2.157, 3.945, 10.611], [10.291, 7.312, 8.009], [7.688, 7.738, 7.484], [4.943, 3.433, 7.597], [1.42, 7.413, 15.178], [8.811, 6.591, 7.817], [9.366, 3.856, 6.544], [3.839, 0.305, 6.242], [3.833, 8.519, 10.849], [5.399, 0.698, 6.639], [3.561, 3.126, 10.888], [9.04, 1.907, 12.353], [7.124, 6.077, 13.214], [4.796, 6.737, 12.368], [10.283, 4.486, 12.029], [8.77, 2.396, 10.759], [5.242, 8.067, 8.696], [7.394, 2.922, 10.052], [0.674, 1.733, 14.163], [3.756, 8.474, 9.268], [8.5, 3.417, 5.154], [6.584, 8.789, 8.074], [5.288, 1.647, 12.65], [0.15, 5.998, 11.649], [1.533, 9.385, 7.093], [3.312, 3.668, 7.387], [7.314, 9.8, 9.123], [9.748, 10.189, 13.874], [0.505, 9.265, 9.486], [5.182, 1.82, 7.829], [5.847, 6.107, 15.879], [9.472, 1.167, 9.904], [4.221, 2.834, 12.376], [1.046, 8.33, 8.272], [1.582, 7.889, 12.496], [8.646, 9.411, 23.012], [5.148, 0.347, 24.539], [6.652, 7.59, 15.836], [1.704, -0.018, 18.855], [1.616, 1.362, 20.342], [5.152, 5.229, 19.234], [6.844, 3.65, 18.838], [5.151, 6.655, 20.724], [10.339, 2.42, 20.407], [10.394, 5.279, 22.731], [1.642, 4.16, 23.016], [3.396, 0.023, 22.728], [3.394, 5.27, 22.721], [1.639, 6.063, 17.15], [10.396, 0.028, 22.72], [10.284, 6.422, 18.74], [1.668, 5.17, 19.12], [6.896, 6.746, 24.113], [1.644, 0.345, 24.541], [3.438, 6.288, 19.014], [5.117, -0.194, 19.186], [1.641, 2.787, 24.49], [10.102, 0.86, 18.672], [2.674, 3.767, 16.093], [5.141, 2.789, 24.494], [8.711, 5.131, 19.296], [3.394, 2.745, 22.534], [6.98, 6.182, 19.12], [6.804, 2.415, 20.452], [8.643, 5.599, 24.547], [3.344, 9.162, 18.903], [1.488, 1.034, 17.116], [1.581, 6.583, 20.598], [1.764, 3.886, 20.879], [10.394, 8.002, 22.534], [6.895, 8.0, 22.53], [6.941, 7.656, 20.476], [10.396, 6.749, 24.118], [5.145, 5.597, 24.536], [3.304, 3.737, 18.742], [10.396, 2.752, 22.533], [8.598, 3.838, 20.874], [3.396, 6.744, 24.109], [3.395, 7.996, 22.525], [10.397, 1.495, 24.114], [6.897, 0.028, 22.722], [6.896, 1.493, 24.118], [3.37, 2.518, 20.403], [8.581, 1.344, 20.643], [8.646, 0.346, 24.54], [1.645, 9.41, 23.012], [3.396, 1.494, 24.118], [10.465, 7.8, 20.402], [5.11, 3.862, 20.825], [8.645, 8.041, 24.486], [3.366, 7.773, 20.421], [5.144, 8.039, 24.483], [8.647, 2.787, 24.488], [5.145, 4.156, 23.015], [6.896, 5.275, 22.724], [8.646, 4.162, 23.018], [5.054, 1.309, 20.667], [5.384, 10.036, 16.991], [10.493, 3.837, 19.046], [1.647, 8.039, 24.484], [5.146, 9.41, 23.012], [6.791, 1.034, 18.896], [8.391, -0.11, 19.17], [1.647, 5.598, 24.542], [1.584, 9.167, 20.842], [6.89, 2.748, 22.537], [0.217, 9.245, 15.988], [3.359, 1.213, 15.394], [2.662, 5.661, 15.283], [3.497, 2.369, 16.899], [5.492, 5.378, 17.252], [5.096, 9.145, 20.872], [8.659, 6.072, 14.31], [8.755, 9.16, 20.759], [8.608, 4.607, 17.338], [6.78, 9.516, 16.046], [8.78, 6.632, 20.755], [7.246, 3.521, 16.824], [6.814, 8.976, 18.967], [0.726, 8.772, 14.004], [8.34, 2.163, 16.318], [3.56, 1.191, 18.634], [6.706, 0.057, 14.429], [8.324, 10.008, 16.984], [1.087, 3.536, 11.788], [0.326, 7.455, 16.94], [4.515, 6.26, 15.039], [9.362, 6.689, 16.101], [7.015, 4.988, 15.379], [0.372, 8.792, 18.522], [10.108, 0.74, 16.493], [9.526, 7.521, 13.691], [2.097, 5.479, 13.429]]}, "run_times": ["melt and quench of 2 cells with the learned potential PET-MAD, 64 runs (170 atoms): 2,147 to 6,907 s each on 4 vCPUs (AMD EPYC, Intel Xeon).", "r²SCAN relaxation, 126 runs (170 atoms): 148 to 974 s each on 16 vCPUs (AMD EPYC, Intel Xeon).", "HSE06 single point, 4 runs (170 atoms): 543 to 800 s each on 16 vCPUs (AMD EPYC, Intel Xeon)."]}